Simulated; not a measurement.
{"formula": "Tl4UPu3Te8", "space_group": "R-3m", "property": "electric field gradients and quadrupole couplings", "method": {"name": "r²SCAN+rVV10", "program": "dft", "known_error": "In our tests on 74 crystals, none a known magnet or with a U, 83 quadrupole couplings lay typically 10% from the measured ones, but small ones can be far off, and in four salts with nearly degenerate d orbitals Fe's Mössbauer splittings were mostly 1.6 to 3 times too large."}, "notes": ["The gradients are for atoms at rest. Vzz is the tensor's principal value of largest size. A site's number counts its element's sites in the structure's order.", "Spin–orbit coupling is left out, which can move the gradients at and beside Tl, U, Pu and Te. In our tests it moved some heavy elements' by next to nothing, and Bi's in Bi₂Se₃ by over half.", "We haven't compared a gradient at Tl1 and Tl2 with measurement, so the known error doesn't cover it.", "The gradients are those of the magnetic state, whose order, uneven filling of the orbitals or slight distortion can give a site a gradient or an asymmetry that the structure's symmetry forbids. Where it makes a site's atoms differ, the largest is given.", "The remaining notes are on the crystal's structure and ground state.", "A partly filled 5f shell has several states in r²SCAN, and a calculation can end in one that is up to 0.1 eV per atom above the lowest, with another gap and another ranking of the magnetic orders. In our tests, r²SCAN's volumes for metals with moments on uranium, plutonium or americium ran from 6% too small to 15% too large.", "The ground state's moments on uranium and plutonium are the spins alone, without the orbital moments that spin–orbit coupling brings. The real moments on uranium and plutonium, and their order, may be quite different, and in many such metals they vanish.", "The ground state leaves out spin–orbit coupling, which may narrow or close its gap.", "r²SCAN+rVV10 can choose the wrong magnetic order, or give one to a crystal that really has none."], "caution": "Some of these results are doubtful; see the notes after them.", "values": {"sites": {"Tl1": {"Vzz_1e21_V_per_m2": -2.38, "asymmetry": 0.0}, "Tl2": {"Vzz_1e21_V_per_m2": -2.28, "asymmetry": 0.14}, "U": {"Vzz_1e21_V_per_m2": null}, "Pu": {"Vzz_1e21_V_per_m2": null}, "Te1": {"Vzz_1e21_V_per_m2": 4.55, "asymmetry": 0.0, "Vzz_axis": "along c"}, "Te2": {"Vzz_1e21_V_per_m2": 4.88, "asymmetry": 0.27, "Vzz_axis": "along c"}}}, "structure": {"cell": {"a": 9.041, "c": 24.111}, "sites": [["Tl", "3a", 0, 0, 0], ["Tl", "9e", 0.5, 0, 0], ["U", "3b", 0, 0, 0.5], ["Pu", "9d", 0.5, 0, 0.5], ["Te", "6c", 0, 0, 0.2395], ["Te", "18h", 0.1662, 0.8338, 0.5732]], "relaxed_in": "r²SCAN+rVV10", "starting_structure": "a calculated one from the Alexandria database"}, "ground_state": {"method": "r²SCAN+rVV10", "program": "dft", "energy_above_hull_meV_per_atom": 0, "magnetic_order": "antiferromagnetic", "kind_of_order_is_decided_in_this_method": false}, "notes_on_the_results": {"notes": ["In 10²¹ V/m², Vzz comes out as +2.03 (asymmetry 0.00) at U and +7.01 (asymmetry 0.95) at Pu. That isn't given as a value, since the f shell may be partly filled, and this calculation can't be relied on for which of its orbitals are filled.", "Where the asymmetry is near 1, Vzz's sign and axis say little.", "The remaining notes are on the crystal's structure and ground state.", "The magnetic order is undecided, since the lowest states are too close to rank with confidence.", "In r²SCAN+rVV10, a gap as narrow as this crystal's is often half the real one, or less."]}, "run_times": {"this_property": ["r²SCAN+rVV10 single point with electric field gradients, with its SCF unconverged, 2 runs (32 atoms, 108 k-points, spin-polarised): 14 to 40 min each on 16 vCPUs (Intel Xeon).", "r²SCAN+rVV10 single point with electric field gradients (32 atoms, 108 k-points, spin-polarised): 21 min on 32 vCPUs (Intel Xeon).", "r²SCAN+rVV10 single point with electric field gradients, 2 runs (32 atoms, 50 k-points, spin-polarised): 8.3 to 12 min each on 16 vCPUs (Intel Xeon).", "r²SCAN+rVV10 single point (32 atoms, 256 k-points, spin-polarised): 28 min on 32 vCPUs (Intel Xeon).", "Together these used 46 vCPU-hours."]}}